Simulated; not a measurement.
{"formula": "Cu2HgSnSeS3", "space_group": "Cm", "property": "point defect", "of": {"defect": "S vacancy", "site": ["S", "2a", 0.8892, 0, 0.7654]}, "method": {"name": "HSE06 supercell at one k-point, with the atoms held where r²SCAN left them after a search in PBEsol, and corrected for its size", "program": "VASP 6.6.1, with our DFT code for the band gap and the permittivities, and pydefect 0.10.1 for the correction", "known_error": "Seven anion vacancies' levels were 0.5 eV from measured ones on average; those tests had no host whose gap r²SCAN closes."}, "notes": ["Charges from +2 to −4 were calculated, in a supercell of 48 atoms whose images lie 10.5 Å apart. There, at one mean-value k-point, away from Γ, VASP relaxed 21 defect structures with PBEsol, and then, with r²SCAN, the best at each charge that the defect held. A relaxation stops, often at its first step in the second functional, once it is predicted to gain under 4 meV more in the first or 8 meV in the second, and that gain is counted. One that runs out of steps may have up to 50 meV left. The size correction (after Kumagai and Oba) uses a static permittivity of 14.2 to 17.0 by axis, from our DFT code's perturbation theory with r²SCAN. That functional gives this crystal next to no gap, so the permittivity is a rough one, from a coarse k-mesh that avoids the points of high symmetry. Of two sites it is on the one that is lowest at a charge of +2, by 0.13 eV in PBEsol. Its other charges were started only there, and on another site its levels may differ.", "The remaining notes are on the crystal's structure and ground state.", "r²SCAN puts Cu's and Ag's filled d levels too high, so such a compound's gap is typically 0.6 to 1.1 eV too narrow, and can close."], "caution": "Some of these results are doubtful; see the notes after them.", "structure": {"cell": {"a": 7.993, "b": 7.996, "c": 6.811, "beta": 125.59}, "sites": [["Cu", "4b", 0, 0.2354, 0], ["Hg", "2a", 0.4927, 0, 0.4815], ["Sn", "2a", 0.9855, 0, 0.4834], ["Se", "2a", 0.3779, 0, 0.7762], ["S", "2a", 0.8892, 0, 0.7654], ["S", "4b", 0.351, 0.2607, 0.2053]], "relaxed_in": "r²SCAN", "starting_structure": "a calculated one from the Open Quantum Materials Database"}, "values": {"host_band_gap_eV": 0.62, "stable_charges": [0], "transition_levels": []}, "ground_state": {"method": "r²SCAN", "program": "our DFT code", "energy_above_hull_meV_per_atom": 26, "magnetic_order": "none"}, "notes_on_the_results": {"notes": ["VASP then ran HSE06 on one of the defect's structures and on the perfect cell, with the atoms held. Those are the states that were stable in r²SCAN or might become so, and the hybrid hasn't tested any other charge. The valence-band top is the perfect cell's highest level, moved by r²SCAN's step from its k-point to the true top, and the gap of 0.6 eV is HSE06's by our DFT code. Spin–orbit coupling is left out, and may narrow that gap by up to a few tenths of an eV.", "The defect is neutral at every Fermi level, with no level found in the gap. No positive state was found to be stable in the gap. No negative state was found to be stable in the gap.", "Counting from the valence-band top, the study from r²SCAN's energies, in the same gap, has no level in the gap.", "At a charge of 0, its 2 nearest Cu (at first 2.29 Å away) move about 0.65 Å outwards, its nearest Sn (at first 2.45 Å away) moves about 0.3 Å inwards, and its nearest Hg (at first 2.58 Å away) moves about 0.7 Å inwards.", "In r²SCAN the crystal's bands meet or nearly do, so its step to the valence-band top is rough."]}, "run_times": {"this_property": ["Our DFT code, r²SCAN single point (8 atoms, 60 k-points): 6 s on 4 vCPUs (AMD EPYC).", "Our DFT code, HSE06 single point with band energies, 2 runs (8 atoms, 80 k-points): 1.7 min (bands at 5 k-points) and 2.6 min (bands at 2 k-points) on 16 vCPUs (Intel Xeon).", "Our DFT code, HSE06 single point (8 atoms, 80 k-points): 80 s on 16 vCPUs (Intel Xeon).", "Our DFT code, r²SCAN single point with band energies (8 atoms, 5×5×5 k-mesh, bands at 4 k-points): 12 s on 4 vCPUs (AMD EPYC).", "Our DFT code, r²SCAN DFPT permittivity and Born charges with their ground state (8 atoms, 48 k-points): 3.1 min on 16 vCPUs (Intel Xeon).", "Our DFT code, r²SCAN DFPT Γ-point phonons with their ground state (8 atoms, 48 k-points): 11 min on 16 vCPUs (Intel Xeon).", "pydefect, finite-size charge corrections, 22 runs: 1 to 3 s each on 4 vCPUs (AMD EPYC), summing to 45 s.", "Its runs, timed or not, include those on the perfect crystal, and the semilocal search for the defect's structures."]}}